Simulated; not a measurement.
{"formula": "Na(NO3)2(O2)", "space_group": "P-1", "property": "band gap", "method": {"name": "HSE06, without phonons or spin–orbit coupling", "program": "dft", "known_error": "We have no test on such magnets, and in our tests on 44 magnetic insulators of 3d metals HSE06 missed the measured gap by 0.7 eV on average."}, "notes": ["Whether the gap is direct is judged in the zone of the magnetic cell, which is twice as large as the crystal's primitive cell and folds its bands.", "The remaining notes are on the crystal's structure and ground state.", "r²SCAN+rVV10 can choose the wrong magnetic order, or give one to a crystal that really has none."], "caution": "The crystal's structure or ground state is in some doubt; see the notes after the results.", "structure": {"cell": {"a": 3.632, "b": 4.811, "c": 8.305, "alpha": 101.13, "beta": 85.56, "gamma": 107.42}, "sites": [["Na", "1a", 0, 0, 0], ["N", "2i", 0.4209, 0.4929, 0.7809], ["O", "2i", 0.1903, 0.2397, 0.7716], ["O", "2i", 0.36, 0.9183, 0.5225], ["O", "2i", 0.3955, 0.6913, 0.8999], ["O", "2i", 0.3236, 0.4506, 0.3257]], "relaxed_in": "r²SCAN+rVV10", "starting_structure": "a calculated one from the Alexandria database"}, "values": {"band_gap_eV": 0.77, "gap_type": "direct", "least_direct_gap_eV": 0.77, "sizes_of_the_largest_moments_within_atomic_spheres_μB": {"O": 0.41}}, "ground_state": {"method": "r²SCAN+rVV10", "program": "dft", "energy_above_hull_meV_per_atom": 65, "band_gap_eV": 0.47, "magnetic_order": "antiferromagnetic"}, "notes_on_the_results": {"notes": ["The remaining notes are on the crystal's structure and ground state.", "The crystal's relaxation moved far from the starting structure."]}, "run_times": {"this_property": ["HSE06 single point with band energies (22 atoms, 30 k-points, bands at 6 k-points, spin-polarised): 67 s on 16 vCPUs (Intel Xeon)."]}}